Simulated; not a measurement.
{"property": "hyperfine couplings of a paramagnetic defect, as ESR and ENDOR would see them", "host": "SiGe, ordered as zinc blende (the real alloy is random)", "formula": "SiGe", "defect": "P on a site of Ge next to a vacancy of Si", "symbol": "P_Ge–v_Si", "charge": 0, "spin_S": "1/2", "method": "Every coupling is calculated by DFT, and not measured, in the plane-wave PAW program VASP 6.6.1 (a patched build), with the tensors as in Szász, Hornos, Marsman and Gali (Phys. Rev. B 88, 075202). Each is under its method's name: the screened hybrid HSE06; DD-PBE0, an unscreened hybrid with a share of 1/ε∞ = 0.081 of exact exchange (with ε∞ from HSE06 in our DFT code); the meta-GGA r²SCAN; or the GGA PBEsol. With less exact exchange a trapped carrier tends to spread further. The cell has 216 sites, on r²SCAN's lattice from our DFT code, with the Γ point alone, a cutoff of 280 eV and the PAW files Ge_GW, P_GW and Si_GW. The starting structure and the spin came from an earlier search over sites, shapes and spins, in r²SCAN and HSE06 in our DFT code. HSE06 relaxed it at that spin, aiming at forces under 0.05 eV/Å. Each method was then made self-consistent at that one structure and spin, from HSE06's orbitals. To show the one k-point's error, which is probably smaller in the hybrids, PBEsol was also run on a 2×2×2 Monkhorst–Pack mesh. It leaves out the frozen core's polarisation at Ge, P and Si. No quadrupole coupling is given for Ge, as the field gradient there depends too much on the PAW file or on spin–orbit coupling. The calculation is scalar-relativistic, with no spin–orbit coupling, and so has no g shift and no orbital term. It has no vibrations either. Nuclear spins, moments and abundances are from EasySpin's table, after Stone (IAEA INDC(NDS)-0658 and 0650).", "lab_check": "For nuclei other than transition-metal guests' own, the method passed its check against 73 measured couplings of 45 centres: HSE06's median error in a coupling's size was 7%, with 65 within 30%. DD-PBE0's was 7%, r²SCAN's 10% and PBEsol's 19%. HSE06's median error in 16 measured quadrupole couplings' sizes was 8%, and 58 of 71 centres had the point group of their source's model. Signs weren't checked, and many of the measured values were read from abstracts or from others' tables. Another 8 measured centres have no finished calculation.", "known_error": "In tests in HSE06 on a few centres, the largest coupling of the atom with the most spin changed by up to 7% in a cell twice as large (5 centres, in SiC, AlN, Si₃N₄ and HfO₂), by up to 3% with a higher cutoff and finer grids (9 centres), and by under 1% when relaxed further (10). In the first two of those tests, weaker couplings changed by up to 11% and 6%. All of those were at the Γ point. For five more centres in smaller cells of InGaZnO₄, In₂O₃ and ZnO, three of them at a mean-value point, the higher cutoff and finer grids changed none by over 4%. In narrower gaps the spin reaches further, and the errors are larger: for Se⁺ in Si, in PBEsol, 512 sites on a mesh changed the nearest Si's coupling by about 20%, and a weaker one by over a factor of two. Each PAW file was tested on a few small radicals or free ions, against all-electron X2C in PySCF in the same functional, with the coupling's operator by our own code. Each isotope below has VASP's error in a for the worst test with s-like spin, and for the worst with pure p or d spin, whose a comes from polarisation alone, where there was such a test. Those errors are percentages of the all-electron HSE06 value, and a positive one lies on the side away from zero. With p or d spin, much of r²SCAN's and PBEsol's difference from HSE06 in a is this error in the core's treatment, so b and the atoms' spins compare the functionals more fairly. The field gradients weren't tested in that way. Quadrupole couplings of B, Zn, Ga, Ge and In may be somewhat off. Searching 61 defects again, with three times the random moves, found a lower state at 7 of their 183 stable charges (4%).", "definitions": "Couplings are for H = S·A·I, with the state's whole spin S, and include the sign of the isotope's magnetic moment. The isotropic part a is the contact term. The axial part b is half of the dipolar principal value of largest size, so an axial tensor has a + 2b along its axis and a − b across it. At g = 2, 28.0 MHz splits a line by 1 mT. Vzz is the electric field gradient's principal value of largest size, and η is |Vxx − Vyy|/|Vzz|. In the methods other than HSE06, b and Vzz are from the principal values whose axes lie nearest to HSE06's. An atom's spin is the net spin, in electrons, of all the space that is nearer to it than to any other atom, so a vacancy's is shared among its neighbours. The parts by angular momentum are those within its PAW sphere, which misses much of a diffuse orbital and can take in some of a neighbour's. Places are in Å from the defect's middle. They and the axes are in the Cartesian frame of the primitive cell below. A small v is a vacancy.", "notes": ["In PBEsol on the mesh a level is partly filled, or a filled one lies above an empty one, so there the state isn't a gapped ground state at this spin."], "structure_in_HSE06": {"in_words": "One P lies on a 4-fold site of Ge, with 3 Si at 2.30 Å. A 4-fold site of Si is empty, 2.38 Å from the P.", "atoms_as_element_x_y_z_spin": ["P 0.69 -0.69 0.69 0.01", "Ge 0.41 1.84 -2.06 0.03", "Ge -1.84 -0.41 -2.06 0.03", "Si -0.56 -2.05 2.06 0.00", "Si 2.05 0.56 2.06 0.00", "Si 2.05 -2.05 -0.57 0.01", "Ge -2.04 2.04 0.62 0.45"]}, "spin_on_all_atoms_by_element": {"HSE06": {"Ge": 0.7, "P": 0.01, "Si": 0.29}, "DD-PBE0": {"Ge": 0.66, "P": 0.01, "Si": 0.33}, "r²SCAN": {"Ge": 0.68, "P": 0.01, "Si": 0.31}, "PBEsol": {"Ge": 0.62, "P": 0.01, "Si": 0.37}, "PBEsol on the mesh": {"Ge": 0.64, "P": 0.01, "Si": 0.35}}, "isotopes": {"³¹P": {"I": "1/2", "γ/2π_MHz/T": 17.251, "natural_abundance_percent": 100.0, "tests_on_radicals": {"with s-like spin": {"all_electron_a_in_HSE06_MHz": 1159, "VASP's_error_percent": {"HSE06": 2, "r²SCAN": -4, "PBEsol": 3}}, "with pure p spin": {"all_electron_a_in_HSE06_MHz": 131, "VASP's_error_percent": {"HSE06": 14, "r²SCAN": -21, "PBEsol": 31}}, "VASP's_error_in_b_in_HSE06_percent": -1}}, "⁷³Ge": {"I": "9/2", "γ/2π_MHz/T": -1.49, "Q_barn": -0.19, "natural_abundance_percent": 7.73, "tests_on_radicals": {"with s-like spin": {"all_electron_a_in_HSE06_MHz": -209, "VASP's_error_percent": {"HSE06": 1, "r²SCAN": -2, "PBEsol": 1}}, "with pure p spin": {"all_electron_a_in_HSE06_MHz": -60.2, "VASP's_error_percent": {"HSE06": -3, "r²SCAN": -14, "PBEsol": 0}}, "VASP's_error_in_b_in_HSE06_percent": 1}}, "²⁹Si": {"I": "1/2", "γ/2π_MHz/T": -8.465, "natural_abundance_percent": 4.6832, "tests_on_radicals": {"with s-like spin": {"all_electron_a_in_HSE06_MHz": -416, "VASP's_error_percent": {"HSE06": 1, "r²SCAN": -5, "PBEsol": 2}}, "with pure p spin": {"all_electron_a_in_HSE06_MHz": -145, "VASP's_error_percent": {"HSE06": 3, "r²SCAN": -15, "PBEsol": 8}}, "VASP's_error_in_b_in_HSE06_percent": -1}}}, "about_the_shells": "No symmetry was imposed on the runs. The approximate point group has those of the crystal's operations that keep the nearby atoms within 0.07 Å (0.2 Å in a flexible network, if its bonds match), and the main spins and their couplings within 15%, in HSE06 or on a mesh if one was run. Spins and tensors are averaged over it, since the supercell and its k-point often have less symmetry than the defect. Where they split like nuclei by more than that, the group found is too low. A shell is the nuclei of one element that lie about as far from the defect's middle and whose principal values match within about 5% of the largest, by symmetry or by chance. Its values are their mean, and its place, neighbours and axis are those of one of them. Only the defect's own atoms, those with the most spin and the most strongly coupled are given, and none that lies nearly as close to the defect's image in the next cell. The values are for one frozen structure, whose spin can be gathered on fewer atoms than ESR finds. A real centre that hops or tunnels between like distortions shows their average, and one on another of the host's sites may differ.", "approximate_point_group": "Cs", "shells": [{"nucleus": "³¹P", "count": 1, "role": "the defect's own", "place_Å": "0.69 -0.69 0.69", "from_the_nearest_atom_with_the_most_spin_Å": 3.86, "neighbours": "3 Si at 2.30 Å", "spin_on_each_atom": {"HSE06": 0.01, "DD-PBE0": 0.01, "r²SCAN": 0.01, "PBEsol": 0.01, "PBEsol on the mesh": 0.014}, "spin_in_its_sphere_in_HSE06": {"s": 0.001, "p": 0.002, "d": 0.001}, "isotropic_a_MHz": {"HSE06": 15.4, "DD-PBE0": 15.1, "r²SCAN": 24.5, "PBEsol": 14.8, "PBEsol on the mesh": 16.1}, "axial_b_MHz": {"HSE06": 1.76, "DD-PBE0": 1.91, "r²SCAN": 1.83, "PBEsol": 2.09, "PBEsol on the mesh": 2.72}, "principal_values_in_HSE06_MHz": [18.9, 13.7, 13.5], "axis_of_b_in_HSE06": "-0.70 0.70 -0.12"}, {"nucleus": "⁷³Ge", "count": 1, "role": "the one with the most spin in HSE06", "place_Å": "-2.04 2.04 0.62", "neighbours": "3 Si at 2.40 Å", "spin_on_each_atom": {"HSE06": 0.449, "DD-PBE0": 0.38, "r²SCAN": 0.417, "PBEsol": 0.306, "PBEsol on the mesh": 0.312}, "spin_in_its_sphere_in_HSE06": {"s": 0.051, "p": 0.203, "d": -0.001}, "isotropic_a_MHz": {"HSE06": -171, "DD-PBE0": -147, "r²SCAN": -156, "PBEsol": -128, "PBEsol on the mesh": -120}, "axial_b_MHz": {"HSE06": -21.1, "DD-PBE0": -17.9, "r²SCAN": -20.1, "PBEsol": -14.2, "PBEsol on the mesh": -14.4}, "principal_values_in_HSE06_MHz": [-213, -150, -150], "axis_of_b_in_HSE06": "-0.57 0.57 0.59"}, {"nucleus": "²⁹Si", "count": 2, "place_Å": "2.02 0.66 -3.44", "from_the_nearest_atom_with_the_most_spin_Å": 5.91, "neighbours": "4 Ge at 2.39 to 2.43 Å", "spin_on_each_atom": {"HSE06": 0.03, "DD-PBE0": 0.031, "r²SCAN": 0.032, "PBEsol": 0.03, "PBEsol on the mesh": 0.029}, "spin_in_its_sphere_in_HSE06": {"s": 0.002, "p": 0.012}, "isotropic_a_MHz": {"HSE06": -19.9, "DD-PBE0": -17.5, "r²SCAN": -23.1, "PBEsol": -16.0, "PBEsol on the mesh": -24.0}, "axial_b_MHz": {"HSE06": -4.04, "DD-PBE0": -4.16, "r²SCAN": -4.17, "PBEsol": -4.08, "PBEsol on the mesh": -3.26}, "principal_values_in_HSE06_MHz": [-28.0, -16.0, -15.7], "axis_of_b_in_HSE06": "0.62 -0.51 -0.60"}, {"nucleus": "⁷³Ge", "count": 2, "caution": "Some of these results are doubtful; see the notes after them.", "place_Å": "0.41 1.84 -2.06", "from_the_nearest_atom_with_the_most_spin_Å": 3.64, "neighbours": "3 Si at 2.41 to 2.50 Å", "spin_on_each_atom": {"HSE06": 0.034, "DD-PBE0": 0.035, "r²SCAN": 0.031, "PBEsol": 0.035, "PBEsol on the mesh": 0.049}, "spin_in_its_sphere_in_HSE06": {"s": 0.007, "p": 0.01, "d": 0.002}, "isotropic_a_MHz": {"HSE06": -24.9, "DD-PBE0": -24.2, "r²SCAN": -26.4, "PBEsol": -23.4, "PBEsol on the mesh": -37.7}, "axial_b_MHz": {"HSE06": -1.33, "DD-PBE0": -1.37, "r²SCAN": -1.29, "PBEsol": -1.36, "PBEsol on the mesh": -1.71}, "principal_values_in_HSE06_MHz": [-27.6, -24.0, -23.2], "axis_of_b_in_HSE06": "0.64 0.43 -0.63", "notes_on_the_results": {"caution": ["Between the one k-point and the mesh, PBEsol differs by over a third in this shell's largest hyperfine coupling, so every method is rough there."]}}, {"nucleus": "²⁹Si", "count": 2, "place_Å": "-3.43 0.71 2.06", "from_the_nearest_atom_with_the_most_spin_Å": 2.4, "neighbours": "4 Ge at 2.39 to 2.41 Å", "spin_on_each_atom": {"HSE06": 0.044, "DD-PBE0": 0.044, "r²SCAN": 0.041, "PBEsol": 0.042, "PBEsol on the mesh": 0.039}, "spin_in_its_sphere_in_HSE06": {"s": 0.001, "p": 0.009, "d": 0.004}, "isotropic_a_MHz": {"HSE06": -8.88, "DD-PBE0": -9.24, "r²SCAN": -12.1, "PBEsol": -9.44, "PBEsol on the mesh": -13.5}, "axial_b_MHz": {"HSE06": -4.25, "DD-PBE0": -4.06, "r²SCAN": -4.06, "PBEsol": -3.62, "PBEsol on the mesh": -3.15}, "principal_values_in_HSE06_MHz": [-17.4, -5.77, -3.49], "axis_of_b_in_HSE06": "-0.61 -0.46 0.65"}, {"nucleus": "²⁹Si", "count": 2, "place_Å": "-6.23 0.69 4.85", "from_the_nearest_atom_with_the_most_spin_Å": 6.1, "neighbours": "4 Ge at 2.40 to 2.41 Å", "spin_on_each_atom": {"HSE06": 0.019, "DD-PBE0": 0.019, "r²SCAN": 0.019, "PBEsol": 0.019, "PBEsol on the mesh": 0.017}, "spin_in_its_sphere_in_HSE06": {"s": 0.001, "p": 0.007}, "isotropic_a_MHz": {"HSE06": -11.7, "DD-PBE0": -11.7, "r²SCAN": -14.1, "PBEsol": -12.7, "PBEsol on the mesh": -15.4}, "axial_b_MHz": {"HSE06": -2.4, "DD-PBE0": -2.43, "r²SCAN": -2.47, "PBEsol": -2.25, "PBEsol on the mesh": -1.8}, "principal_values_in_HSE06_MHz": [-16.5, -9.54, -9.04], "axis_of_b_in_HSE06": "0.63 0.48 -0.62"}, {"nucleus": "²⁹Si", "count": 1, "place_Å": "-6.24 6.24 -0.69", "from_the_nearest_atom_with_the_most_spin_Å": 6.08, "neighbours": "4 Ge at 2.40 Å", "spin_on_each_atom": {"HSE06": 0.017, "DD-PBE0": 0.017, "r²SCAN": 0.017, "PBEsol": 0.016, "PBEsol on the mesh": 0.016}, "spin_in_its_sphere_in_HSE06": {"s": 0.001, "p": 0.006}, "isotropic_a_MHz": {"HSE06": -11.8, "DD-PBE0": -12.1, "r²SCAN": -13.7, "PBEsol": -13.1, "PBEsol on the mesh": -11.8}, "axial_b_MHz": {"HSE06": -2.09, "DD-PBE0": -2.03, "r²SCAN": -2.1, "PBEsol": -1.77, "PBEsol on the mesh": -1.86}, "principal_values_in_HSE06_MHz": [-15.9, -9.93, -9.43], "axis_of_b_in_HSE06": "-0.61 0.61 -0.49"}, {"nucleus": "⁷³Ge", "count": 2, "place_Å": "-4.83 2.08 3.47", "from_the_nearest_atom_with_the_most_spin_Å": 3.99, "neighbours": "4 Si at 2.40 to 2.41 Å", "spin_on_each_atom": {"HSE06": 0.037, "DD-PBE0": 0.036, "r²SCAN": 0.036, "PBEsol": 0.033, "PBEsol on the mesh": 0.032}, "spin_in_its_sphere_in_HSE06": {"s": 0.003, "p": 0.02, "d": 0.001}, "isotropic_a_MHz": {"HSE06": -11.0, "DD-PBE0": -9.97, "r²SCAN": -11.5, "PBEsol": -9.28, "PBEsol on the mesh": -10.6}, "axial_b_MHz": {"HSE06": -2.27, "DD-PBE0": -2.16, "r²SCAN": -2.29, "PBEsol": -1.92, "PBEsol on the mesh": -1.78}, "principal_values_in_HSE06_MHz": [-15.6, -8.96, -8.6], "axis_of_b_in_HSE06": "-0.59 0.55 0.59"}], "agreement_between_methods": {"about": "Each is against HSE06. The overlap is 1 − Σ|s − s′|/Σ(|s| + |s′|) over all atoms, and is 1 where their spins are the same. The counts and the mean are over the shells above that have a principal value of 5 MHz or more in HSE06, and the mean is of the changes' sizes, in the principal value whose axis lies nearest to that of HSE06's largest.", "DD-PBE0": {"overlap_of_the_atoms'_spins": 0.93, "shells_with_the_same_sign_of_a": "8 of 8", "same_strongest_shell": true, "mean_change_in_the_largest_principal_value_percent": 4}, "r²SCAN": {"overlap_of_the_atoms'_spins": 0.95, "shells_with_the_same_sign_of_a": "8 of 8", "same_strongest_shell": true, "mean_change_in_the_largest_principal_value_percent": 15}, "PBEsol": {"overlap_of_the_atoms'_spins": 0.84, "shells_with_the_same_sign_of_a": "8 of 8", "same_strongest_shell": true, "mean_change_in_the_largest_principal_value_percent": 9}}, "host_crystal": {"space_group": "F-43m", "primitive_cell_Å": ["2.7734 -2.7734 0.0000", "-2.7734 0.0000 -2.7734", "2.7734 2.7734 0.0000"], "supercell_matrix": [[3, 6, 3], [3, 0, 3], [3, 0, -3]], "nearest_image_Å": 16.6}, "run_times": ["a rough start in PBEsol or PBEsol+U, an HSE06 relaxation, and the couplings in HSE06 and then in the three other methods, and in PBEsol on a mesh, in VASP (215 atoms): 4,932 s on 32 vCPUs (AMD EPYC)."]}